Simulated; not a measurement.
{"title": "an adsorbed MoOF₂ taking F from the terrace, and leaving as MoOF₃, on Mo(110) with 4 F on the cell's terrace", "sort": "a metal adatom's uptake of a ligand, and its desorption", "process": "chemical etching, by neutral molecules or atoms in a vacuum, with no ions, light or solvent", "equation": "*MoOF₂ + *F → MoOF₃(g)", "notation": "A star marks an atom or group that is bound to the metal, and (g) one molecule in the gas. The adatom is written with every ligand that touches it, whether or not that also touches the terrace.", "surface": "Mo(110), with one Mo adatom as *MoOF₂, and 4 further F on the terrace in each cell (3.6 per nm²). A learned potential relaxed 240 arrangements, and DFT 3 of the lowest that have just those ligands on the adatom, a further F near it and a whole terrace. The lowest that kept those ligands and the terrace in DFT began the search for paths. But the energies count from a form that r²SCAN+rVV10 puts about 0.23 eV lower. It came from a later check, which compared the minima that DFT had already met with any new ones that a learned potential proposed and DFT relaxed, with the further F at any distance. Another may be lower still.", "series": [{"series": "A metal's adatom takes a ligand from the terrace and desorbs (the element that it takes: F; the atoms of that element that it already has: 2; its other ligands, which are O atoms: 1; the atoms of that element on the cell's terrace: 4)", "what_changes": "the metal and its face", "here": "Mo on Mo(110)"}, {"series": "A metal's adatom takes a ligand from the terrace and desorbs (the metal and its face: Mo on Mo(110); the atoms of that element that it already has: 2; its other ligands, which are O atoms: 1; the atoms of that element on the cell's terrace: 4)", "what_changes": "the element that it takes", "here": "F"}, {"series": "A metal's adatom takes a ligand from the terrace and desorbs (the metal and its face: Mo on Mo(110); the element that it takes: F; its other ligands, which are O atoms: 1; the atoms of that element on the cell's terrace: 4)", "what_changes": "the atoms of that element that it already has", "here": 2}, {"series": "A metal's adatom takes a ligand from the terrace and desorbs (the metal and its face: Mo on Mo(110); the element that it takes: F; the atoms of that element that it already has: 2; the atoms of that element on the cell's terrace: 4)", "what_changes": "its other ligands, which are O atoms", "here": 1}, {"series": "A metal's adatom takes a ligand from the terrace and desorbs (the metal and its face: Mo on Mo(110); the element that it takes: F; the atoms of that element that it already has: 2; its other ligands, which are O atoms: 1)", "what_changes": "the atoms of that element on the cell's terrace", "here": 4}], "method": {"slab": "The slab was cut from the bulk crystal, with 4 atomic layers. The lowest 2 are held at the bulk's places. For this record DFT relaxed all but the 32 held atoms of the slab's 72 (Mo₆₅OF₆), in a periodic cell of 10.89 by 10.89 Å at 109° (1.12 nm²) that is 22.5 Å high.", "dft": "Plane-wave PAW DFT, with a cutoff of 570 eV (around which the plane waves fade out), a 3×3 mesh of k-points centred on Γ, Gaussian smearing of 0.2 eV and a dipole correction. Each gas is one molecule in a box, at the same cutoff. Structures were converged on r²SCAN+rVV10's own forces, to 0.03 eV/Å unless a doubt says otherwise, by our optimiser, in which a learned potential only chooses the next point. Each energy is then a single point with a search for lower electronic states, magnetic ones included. The values in rev-vdW-DF2 and RPBE are such single points on r²SCAN+rVV10's structures, and not those methods' own minima or saddles. RPBE has no dispersion term, so can put a state that dispersion binds, as it does a large adsorbed molecule, far too high.", "search": "Paths were searched with the potential PET-MAD (PET-MAD-S 1.6, learned from r²SCAN without spin), with D3(BJ) added. From 4 choices of reacting atoms it relaxed 423 poses with the bonds half made, tried to climb from 8 of them to saddles, and drove the bonds from 40 other starts, and found 48 paths, repeats included. The choices were of these sorts: with F pulled along the terrace; with F pulled off the terrace. 4 of the lowest paths were then tried in DFT. The record gives the lowest, preferring those without side reactions. Each saddle has a negative curvature in DFT, and was followed down on both sides. A lower path, or another reaction altogether, may exist. Beside those counts, a second search from 44 new starts, with another learned potential, offered DFT two further paths. A further search with the first potential set a terrace's F down all around the group, and pulled it in from 5 places where it came to rest. That gave no path, or none that looked clearly better, for DFT to follow. The path leaves out a move of over 1 Å on the terrace. So a learned potential tried 267 hops, turns and uptakes, in search of a whole route, with any minima that the terrace's symmetry or an exchange of like atoms relates taken as one. DFT sized 1 route, by a few steps of relaxation at new minima, and across the proposed modes of new saddles.", "zero_point_terms": "They are harmonic, from the vibrations of 9 atoms at and around the reacting bonds, with all the others held.", "warnings": "The optimiser's points go through the program's interface for dynamics, which can warn of a trajectory's energy whenever the search jumps to an unrelated structure. A real change of electronic state at a given structure shows against its single point, and is then listed as a doubt."}, "known_errors": ["This sort of step hasn't been checked against measurements. In a related check of 14 measured bonds of H, O, Cl and I atoms to metals, r²SCAN+rVV10 overbound by a mean 12% (28% in the four with a halogen), where RPBE erred by 5%.", "In 25 such steps whose site and path were searched again, from other seeds and harder, the barrier moved by a mean 0.09 eV (16%). It fell by 0.1 to 0.2 eV in four, and rose by 0.1 to 0.5 eV in six. ", "Energies are electronic ones, extrapolated to no smearing, with no zero-point, thermal or entropy terms and no spin–orbit coupling. They hold for this slab and coverage, and the slab's size wasn't varied for this case.", "The adatom stands for one that a step edge, an ion or earlier etching has supplied, and the cost of making it isn't included. Real metals often etch through a thicker reacted layer, or as dimers and trimers, which weren't calculated."], "doubts": ["The leaving molecule has an open shell, for which semilocal DFT without spin–orbit coupling is less sure. That bears only on the energies to the gas.", "Some of these results are doubtful; see the notes after them."], "reacting_bonds": {"mechanism_searched": "The adatom binds one more F, which may also stay bound to the terrace. The path ends at the adsorbed MoOF₃, if that has a minimum, and the desorption is then given only as an energy.", "bonds_to_form": ["Mo65–F69"], "bonds_free_to_break_or_stay": ["Mo51–F69", "Mo63–F69", "Mo52–F69"]}, "outcome": "One saddle was found on the path. The step's largest rise is from the surface before the step to the products apart. The barrier counts from before a move of 2.5 Å to the path's start, whose own saddle wasn't located. At the path's end the new ligand is on 1 terrace atom.", "values": [{"quantity": "barrier", "definition": "The energy of the saddle less that of the surface before the step. The path itself starts 0.25 eV above the latter, and no saddle between those two was converged.", "eV": {"r²SCAN+rVV10": 0.71, "rev-vdW-DF2": 0.65, "RPBE": 0.66}, "agreement": "The slab's 2 methods with dispersion span 0.06 eV, or 8% of r²SCAN+rVV10's value.", "zero_point_term_to_add_eV": {"r²SCAN+rVV10": 0.0}}, {"quantity": "reverse barrier", "definition": "The energy of the saddle less that of the path's end.", "eV": {"r²SCAN+rVV10": 0.11, "rev-vdW-DF2": 0.11, "RPBE": 0.13}, "agreement": "The slab's 2 methods with dispersion span 0.00 eV, or 0% of r²SCAN+rVV10's value.", "zero_point_term_to_add_eV": {"r²SCAN+rVV10": 0.0}}, {"quantity": "largest rise", "definition": "Each method's own largest rise from one state to a later one, between the reactants and the products, among the states that it calculated. In r²SCAN+rVV10 it's from the surface before the step to the products apart.", "eV": {"r²SCAN+rVV10": 5.0, "rev-vdW-DF2": 4.52, "RPBE": 2.93}, "agreement": "The slab's 2 methods with dispersion span 0.48 eV, or 10% of r²SCAN+rVV10's value.", "zero_point_term_to_add_eV": {"r²SCAN+rVV10": -0.02}}, {"quantity": "reaction energy", "definition": "The energy of the products apart less that of the surface before the step. It's negative where the step releases energy. The surface after is the lowest of 3 relaxed forms.", "eV": {"r²SCAN+rVV10": 5.0, "rev-vdW-DF2": 4.52, "RPBE": 2.93}, "agreement": "The slab's 2 methods with dispersion agree on the sign, and span 0.48 eV, or 10% of r²SCAN+rVV10's value. RPBE, without dispersion, has the same sign as r²SCAN+rVV10.", "zero_point_term_to_add_eV": {"r²SCAN+rVV10": -0.02}}, {"quantity": "reaction energy before anything leaves", "definition": "The energy of the path's end less that of the surface before the step. The path's end may not be the adsorbed product's lowest form.", "eV": {"r²SCAN+rVV10": 0.61, "rev-vdW-DF2": 0.54, "RPBE": 0.53}, "agreement": "The slab's 2 methods with dispersion agree on the sign, and span 0.07 eV, or 11% of r²SCAN+rVV10's value. RPBE, without dispersion, has the same sign as r²SCAN+rVV10.", "zero_point_term_to_add_eV": {"r²SCAN+rVV10": 0.0}}, {"quantity": "desorption energy of what leaves", "definition": "The energy of the products apart less that of the path's end. It includes the surface's relaxation afterwards, and no barrier to it was searched for. The path's end may not be the adsorbed product's lowest form.", "eV": {"r²SCAN+rVV10": 4.4, "rev-vdW-DF2": 3.98, "RPBE": 2.4}, "agreement": "The slab's 2 methods with dispersion agree on the sign, and span 0.42 eV, or 10% of r²SCAN+rVV10's value. RPBE, without dispersion, has the same sign as r²SCAN+rVV10.", "zero_point_term_to_add_eV": {"r²SCAN+rVV10": -0.03}}, {"quantity": "reaction energy to the lowest adsorbed product found", "definition": "The energy of the lowest adsorbed product found, less that of the surface before the step. It came from a later check, which compared the minima that DFT had already met with any new ones that a learned potential proposed and DFT relaxed. No path to it is given. In it the adatom is on 4 terrace atoms, and has O at 1.85 Å (on 1 terrace atom), F at 2.00 Å (on 1 terrace atom), F at 2.00 Å (on 1 terrace atom) and F at 2.07 Å (on 1 terrace atom).", "eV": {"r²SCAN+rVV10": 0.2, "rev-vdW-DF2": 0.13, "RPBE": 0.1}, "agreement": "The slab's 2 methods with dispersion agree on the sign, and span 0.07 eV, or 35% of r²SCAN+rVV10's value. RPBE, without dispersion, has the same sign as r²SCAN+rVV10."}, {"quantity": "desorption energy from the lowest adsorbed product found", "definition": "The energy of the products apart less that of this adsorbed product. No barrier to it was searched for.", "eV": {"r²SCAN+rVV10": 4.8, "rev-vdW-DF2": 4.38, "RPBE": 2.83}, "agreement": "The slab's 2 methods with dispersion agree on the sign, and span 0.42 eV, or 9% of r²SCAN+rVV10's value. RPBE, without dispersion, has the same sign as r²SCAN+rVV10."}], "rate_constants": {"about": "log₁₀ of rates in s⁻¹ over one saddle at one site, by harmonic transition-state theory. Each takes its method's energies, and r²SCAN+rVV10's quantum vibrations of the atoms that the zero-point terms cover, with those under 50 cm⁻¹ raised to that. The spread is that of the methods with dispersion. It isn't the whole error, since tunnelling, other paths, anharmonic motion and the other atoms' entropy are left out. None is given where a barrier is too low for the theory, or from a molecule that the method binds by under 3kT. They haven't been checked against measurements, and aren't rates of growth or etching.", "tables": [{"of": "From the surface before the step over the saddle. The products lie above this saddle, so the whole step can be far slower.", "rates": [{"celsius": 25, "log10_per_second": {"r²SCAN+rVV10": 0.0, "rev-vdW-DF2": 1.0, "RPBE": 0.9}, "spread_in_decades": 1.0}, {"celsius": 250, "log10_per_second": {"r²SCAN+rVV10": 5.2, "rev-vdW-DF2": 5.8, "RPBE": 5.7}, "spread_in_decades": 0.6}, {"celsius": 600, "log10_per_second": {"r²SCAN+rVV10": 8.0, "rev-vdW-DF2": 8.3, "RPBE": 8.3}, "spread_in_decades": 0.3}]}, {"of": "Backwards from the path's end over the saddle.", "rates": [{"celsius": 25, "log10_per_second": {"r²SCAN+rVV10": 10.3, "rev-vdW-DF2": 10.1, "RPBE": 9.9}, "spread_in_decades": 0.2}, {"celsius": 250, "log10_per_second": {"r²SCAN+rVV10": 11.1, "rev-vdW-DF2": 11.0, "RPBE": 10.8}, "spread_in_decades": 0.1}, {"celsius": 600, "log10_per_second": {"r²SCAN+rVV10": 11.5, "rev-vdW-DF2": 11.4, "RPBE": 11.3}, "spread_in_decades": 0.1}]}]}, "notes": ["In the surface after the step the other adsorbed F atoms are in the lowest arrangement that was relaxed for this record, so the energies to the gas include their rearranging."], "states": {"about": "All of these are r²SCAN+rVV10's, unless a key names another method. An atom's number is its place in the cell, and a bonded neighbour is any atom within about 1.3 times the sum of the covalent radii, which at a saddle can be a mere contact. Energies count from the surface before the step, with any arriving gas far away. An imaginary wavenumber is from DFT's curvature along a direction that the optimiser's model gave, so its size is a lower limit. Atoms' moments are Hirshfeld's. Where a molecule has no bound empty level, its LUMO is a state of its box. A d band's centre is taken from 10 eV below the Fermi level to 5 eV above. The dipole is the whole cell's, and is positive where its positive end is on top.", "in_order": [{"state": "the surface before the step", "is": "a minimum", "energy_eV": 0.0, "lengths_Å": {"Mo65–F69": 4.73, "Mo51–F69": 2.1, "Mo63–F69": 2.26, "Mo52–F69": 2.39}, "bonded_neighbours_Å": {"Mo51": "F69 2.10, F72 2.33, 10 Mo at 2.55 to 3.21", "Mo52": "F69 2.39, 10 Mo at 2.52 to 3.20", "Mo63": "F69 2.26, 10 Mo at 2.57 to 3.22", "Mo65": "F68 1.89, F67 1.97, O66 2.06, Mo61 2.49, Mo50 2.56, Mo62 2.99, Mo49 3.01", "F69": "Mo51 2.10, Mo63 2.26, Mo52 2.39"}, "bader_charges_e": {"Mo51": 0.35, "Mo52": 0.1, "Mo63": 0.19, "Mo65": 1.23, "F69": -0.74}, "work_function_eV": 5.12, "d_band_centres_from_the_fermi_level_eV": {"Mo51": -0.44, "Mo52": -0.37, "Mo63": -0.41, "Mo65": -0.33}, "dipole_e_Å": -0.2}, {"state": "the path's start", "is": "a minimum", "energy_eV": 0.25, "lengths_Å": {"Mo65–F69": 3.85, "Mo51–F69": 2.12, "Mo63–F69": 2.3, "Mo52–F69": 2.27}, "other_bonds_since_the_reactants": "Mo52–F72, Mo53–F72, Mo57–F70, Mo61–O66, Mo61–F68 and Mo64–F71 formed, and Mo49–Mo65, Mo51–F72, Mo54–O66, Mo54–F70, Mo55–F71, Mo55–F72 and Mo62–F67 parted"}, {"state": "the saddle", "is": "a saddle", "energy_eV": 0.71, "lengths_Å": {"Mo65–F69": 2.3, "Mo51–F69": 2.07, "Mo63–F69": 2.75, "Mo52–F69": 3.67}, "angles_deg": {"Mo51–F69–Mo65": 102, "Mo63–F69–Mo65": 96, "Mo52–F69–Mo65": 147}, "imaginary_wavenumber_per_cm": 95, "bonded_neighbours_Å": {"Mo51": "F69 2.07, 11 Mo at 2.61 to 3.39", "Mo52": "F72 2.31, 10 Mo at 2.57 to 3.16", "Mo63": "10 Mo at 2.62 to 3.17", "Mo65": "F67 1.87, F68 2.07, F69 2.30, O66 2.10, Mo62 2.33, Mo50 2.77, Mo61 2.98, Mo51 3.39", "F69": "Mo51 2.07, Mo65 2.30"}, "bader_charges_e": {"Mo51": 0.32, "Mo52": 0.15, "Mo63": 0.11, "Mo65": 1.38, "F69": -0.73}, "work_function_eV": 5.26, "dipole_e_Å": -0.28, "other_bonds_since_the_reactants": "Mo52–F72, Mo53–F72, Mo57–F70, Mo61–O66, Mo61–F68 and Mo64–F71 formed, and Mo49–Mo65, Mo51–F72, Mo54–O66, Mo54–F70, Mo55–F71, Mo55–F72 and Mo62–F67 parted"}, {"state": "the path's end", "is": "a minimum", "energy_eV": 0.61, "lengths_Å": {"Mo65–F69": 2.16, "Mo51–F69": 2.11, "Mo63–F69": 3.55, "Mo52–F69": 4.09}, "bonded_neighbours_Å": {"Mo51": "F69 2.11, 11 Mo at 2.69 to 3.37", "Mo52": "F72 2.33, 10 Mo at 2.58 to 3.14", "Mo63": "10 Mo at 2.62 to 3.14", "Mo65": "F67 1.88, F68 2.07, F69 2.16, O66 2.06, Mo62 2.35, Mo50 2.74, Mo61 2.97, Mo51 3.37", "F69": "Mo51 2.11, Mo65 2.16"}, "bader_charges_e": {"Mo51": 0.31, "Mo52": 0.14, "Mo63": 0.04, "Mo65": 1.46, "F69": -0.73}, "moments_muB": {"cell": 0.68, "Mo51": -0.01, "Mo52": -0.01, "Mo63": 0.02, "Mo65": 0.6, "F69": 0.03}, "work_function_eV": 5.26, "dipole_e_Å": -0.28, "other_bonds_since_the_reactants": "Mo51–Mo65, Mo52–F72, Mo53–F72, Mo57–F70, Mo61–O66, Mo61–F68 and Mo64–F71 formed, and Mo49–Mo65, Mo51–F72, Mo54–O66, Mo54–F70, Mo55–F71, Mo55–F72 and Mo62–F67 parted"}, {"state": "the surface after the step", "is": "a minimum", "bonded_neighbours_Å": {"Mo51": "10 Mo at 2.63 to 3.15", "Mo52": "F72 2.30, 10 Mo at 2.58 to 3.16", "Mo63": "10 Mo at 2.65 to 3.14"}, "bader_charges_e": {"Mo51": -0.06, "Mo52": 0.15, "Mo63": -0.02}, "work_function_eV": 4.74, "dipole_e_Å": 0.06}, {"state": "the leaving gas", "is": "a molecule of MoOF₃", "lengths_Å": {"Mo65–F69": 1.86}, "bonded_neighbours_Å": {"Mo65": "O66 1.66, F67 1.85, F69 1.86, F68 1.86", "F69": "Mo65 1.86"}, "bader_charges_e": {"Mo65": 2.59, "F69": -0.6}, "moments_muB": {"molecule": 1.0, "Mo65": 0.83}, "homo_lumo_gap_eV": {"r²SCAN+rVV10": 1.34}}]}, "structures": {"about": "Positions in Å of the reacting groups and the atoms that hold them, with the vacuum along +z. The minima and saddles are r²SCAN+rVV10's. The slab is periodic in its plane, so two bonded atoms may be printed a cell apart.", "the path's start": "Mo49 3.67 5.12 12.60; Mo50 2.73 7.74 12.66; Mo51 1.87 10.21 12.62; Mo52 0.77 12.90 12.67; Mo61 0.87 5.11 12.71; Mo62 -0.11 7.77 12.57; Mo63 -0.91 10.27 12.66; Mo65 0.95 7.34 14.63; O66 2.42 6.09 13.92; F67 0.55 8.66 15.88; F68 0.26 5.42 14.83; F69 0.66 11.14 14.09", "the saddle": "Mo49 3.64 5.16 12.62; Mo50 2.77 7.74 12.60; Mo51 1.82 10.16 12.73; Mo52 0.83 12.88 12.62; Mo61 0.87 5.14 12.75; Mo62 -0.16 7.73 12.49; Mo63 -0.89 10.24 12.65; Mo65 0.85 7.49 14.58; O66 2.39 6.23 13.92; F67 -0.26 8.06 15.97; F68 0.24 5.52 14.80; F69 1.01 9.79 14.59", "the path's end": "Mo49 3.65 5.13 12.63; Mo50 2.79 7.70 12.56; Mo51 1.78 10.18 12.74; Mo52 0.83 12.85 12.64; Mo61 0.87 5.15 12.76; Mo62 -0.13 7.74 12.53; Mo63 -0.90 10.24 12.59; Mo65 0.97 7.49 14.59; O66 2.45 6.21 13.93; F67 -0.09 8.22 15.95; F68 0.26 5.56 14.82; F69 1.82 9.47 14.73"}, "notes_on_the_results": {"doubts": ["The single point of the path's end has a force of 0.45 eV/Å, where the run that made its structure had 0.01. That run had no spin, and the single point has moments."]}, "run_times": ["search for an adatom's site with the learned potential PET-MAD and D3(BJ), 2 runs (72 atoms): 547 to 612 s each on 16 vCPUs (AMD EPYC, Intel Xeon).", "r²SCAN+rVV10 relaxation, with the learned potential PET-MAD choosing the steps, 12 runs (67 to 72 atoms): 163 to 533 s each on 16 vCPUs (AMD EPYC, AMD EPYC 9755, Intel Xeon).", "r²SCAN+rVV10 single point, with a search for lower electronic states, 15 runs (67 to 72 atoms): 490 to 1,726 s each on 16 vCPUs (AMD EPYC, AMD EPYC 9755, Intel Xeon, Intel Xeon 6975P-C).", "r²SCAN+rVV10 relaxations of a molecule in the DFT code, from several shapes and spins (5 atoms): 1,191 s on 8 vCPUs (Intel Xeon).", "starts for a second search with the learned potential PET-MAD and D3(BJ), 2 runs (72 atoms): 187 to 294 s each on 8 vCPUs (AMD EPYC, Intel Xeon).", "searches for saddles and their ends with a learned potential, and not DFT, 7 runs (72 atoms): 16 to 217 s each on one shared H100.", "single points on a second search's paths with the learned potential PET-MAD and D3(BJ), 2 runs (72 atoms): 60 to 87 s each on 4 vCPUs (AMD EPYC, Intel Xeon).", "search for the step's paths with the learned potential PET-MAD and D3(BJ), 2 runs (72 atoms): 936 to 1,104 s each on 16 vCPUs (AMD EPYC, Intel Xeon).", "r²SCAN+rVV10 search for saddles and their ends in the DFT code, with the learned potential PET-MAD choosing the steps (72 atoms): 3,591 s on 16 vCPUs (Intel Xeon).", "relaxations with the learned potential PET-MAD and D3(BJ) (67 atoms): 397 s on 8 vCPUs (AMD EPYC).", "r²SCAN+rVV10 relaxation of a molecule in the DFT code, with the learned potential PET-MAD choosing the steps, 3 runs (5 atoms): 404 to 817 s each on 8 vCPUs (AMD EPYC).", "r²SCAN+rVV10 single point of a molecule in the DFT code, with a search for lower electronic states, 2 runs (5 atoms): 58 to 84 s each on 8 vCPUs (AMD EPYC, Intel Xeon).", "rev-vdW-DF2 single point of a molecule in the DFT code, with a search for lower electronic states (5 atoms): 39 s on 8 vCPUs (AMD EPYC).", "RPBE single point of a molecule in the DFT code, with a search for lower electronic states (5 atoms): 35 s on 8 vCPUs (Intel Xeon).", "rev-vdW-DF2 single point, with a search for lower electronic states, 2 runs (72 atoms): 588 to 674 s each on 16 vCPUs (AMD EPYC 9755).", "RPBE single point, with a search for lower electronic states, 2 runs (72 atoms): 550 to 700 s each on 16 vCPUs (AMD EPYC 9755).", "rev-vdW-DF2 single points on 3 structures in the DFT code, with a search for lower electronic states (72 atoms): 801 s on 32 vCPUs (Intel Xeon).", "RPBE single points on 3 structures in the DFT code, with a search for lower electronic states (72 atoms): 465 s on 32 vCPUs (AMD EPYC).", "r²SCAN+rVV10 force constants by finite differences in the DFT code, 4 runs (67 to 72 atoms): 644 to 3,377 s each on 16 vCPUs (AMD EPYC, Intel Xeon 6975P-C).", "r²SCAN+rVV10 force constants by finite differences in the DFT code (5 atoms): 352 s on 8 vCPUs (Intel Xeon).", "search for paths from an adatom's other sides with the learned potential PET-MAD and D3(BJ) (72 atoms): 827 s on 16 vCPUs (AMD EPYC).", "relaxations with a learned potential, and not DFT (72 atoms): 1 s on one shared H100.", "r²SCAN+rVV10 rough relaxation of a proposed saddle across its mode in the DFT code, with the learned potential PET-MAD choosing the steps, 7 runs (72 atoms): 161 to 507 s each on 16 vCPUs (AMD EPYC 9755).", "r²SCAN+rVV10 rough relaxation of a proposed minimum in the DFT code, with the learned potential PET-MAD choosing the steps, 6 runs (72 atoms): 149 to 247 s each on 16 vCPUs (AMD EPYC 9755)."]}